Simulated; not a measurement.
{"formula": "Pt2Si", "space_group": "I4/mmm", "property": "dilute substitutional solute", "of": {"solute": "Co"}, "method": {"name": "r²SCAN supercell, relaxed in a fixed cell and corrected for its strain", "program": "our DFT code", "known_error": "In pure non-magnetic metals, plain r²SCAN missed 22 measured heats of solution by 0.13 eV on average and up to 0.5, 32 changes of volume by 0.6 Å³ and up to 3.8, with transition metals' the worst, and 18 bindings with a vacancy by 0.07 eV and up to 0.2, and all three heats at saturation were 0.3 to 0.7 eV too high; no compound was checked."}, "notes": ["One atom of Co took the place of one of Pt or Si in a supercell of 48 atoms that repeats every 9.9 Å, and the atoms were relaxed in the fixed cell. Each of two unlike sites was calculated.", "No site between the atoms was calculated. Each relaxation kept its starting symmetry, so a lower form with less would have been missed. Zero-point motion and the entropy of vibrations are left out.", "The values leave out spin–orbit coupling."], "structure": {"cell": {"a": 3.945, "c": 5.952}, "sites": [["Pt", "4d", 0, 0.5, 0.25], ["Si", "2a", 0, 0, 0]], "relaxed_in": "r²SCAN", "starting_structure": "a measured one from the Crystallography Open Database"}, "values": {"replaces": "Pt", "heat_of_solution_from_its_element_eV": -0.07, "chemical_potential_of_the_replaced_atom_for_that_heat_from_its_element_eV": -0.92, "heat_of_solution_at_saturation_eV": 0.18, "change_of_volume_Å3_per_solute_atom": -4.6, "solute_moment_μB": 1.0}, "ground_state": {"method": "r²SCAN", "program": "our DFT code", "energy_above_hull_meV_per_atom": 0, "magnetic_order": "none"}, "repeats": [{"of": "a solute", "report": ["Co as a solute, by VASP in r²SCAN, with the atoms where our DFT code left them, and our DFT code's values in brackets: its heat of solution is −0.08 eV (−0.07), its heat at saturation is 0.17 eV (0.18) and it changes the volume by −4.7 Å³ (−4.6).", "Only the sites that gave those values were repeated. The repeat keeps the first calculation's atoms and supercell, so it doesn't show whether a lower form was missed, or test the supercell's size. It takes the first calculation's corrections for finer k-points and for the cell's swelling, its bulk modulus, and its chemical potentials as counted from the elements."], "run_times": {"this_calculation": ["Our DFT code, r²SCAN single point (3 atoms, 432 k-points): 3 s on 4 vCPUs (Intel Xeon 6975P-C)."]}}], "notes_on_the_results": {"notes": ["Its heat of solution on Pt is −0.07 eV, counted from ferromagnetic fcc Co (space group Fm-3m, lower in r²SCAN than its usual form), so dissolving it gives off heat. That is for the growth of the host that favours the solute most, with a chemical potential, counted from the element at 0 K, of −0.92 eV for Pt, in equilibrium with solid Pt₆Si₅ from the Materials Project. It would be 0.44 eV on Si, in the growth that favours each. So those differences aren't site preferences. In a growth in which the host is poorest in Pt, the Co prefers the site of Pt to that of Si by 1.93 eV. In a growth in which the host is poorest in Si, the Co prefers the site of Si to that of Pt by 0.20 eV. At saturation the heat on Pt is 0.18 eV, with chemical potentials, counted from the elements at 0 K, of 0.00 eV for Co and −0.68 eV for Pt, in equilibrium with solid Co₃Si (structure by analogy) and solid CoSi from the Materials Project. That heat depends on how stable solid Co₃Si really is, for which only a predicted structure was used. The higher that is, the less dissolves. r²SCAN puts the magnetic metal Co too low in energy beside many of its compounds, so a heat that is counted from it may be some tenths of an eV too high, above all where the solute loses its moment.", "Relaxing moves the nearest atoms: 4 Si by 0.09 Å inwards on average; 4 Pt by 0.03 Å inwards on average. By the cell's stress and the host's bulk modulus, each atom of Co would shrink the crystal by 4.6 Å³, or 30% of a mean atom's volume. For the fixed cell's strain, 0.01 eV has been taken off its energy there. The Co has a moment of 1.03 μB. A real solute's may fluctuate or be screened, which this calculation can't show, and its size and heat depend on it. The cell has a net moment of 0.72 μB, along the solute's."]}, "run_times": {"this_property": ["Our DFT code, r²SCAN single point, 7 runs: from 9 s (3 atoms, 3,072 k-points) to 3.5 min (48 atoms, 192 k-points, spin-polarised) on 16 vCPUs (AMD EPYC), summing to 7.1 min.", "Our DFT code, r²SCAN relaxation in a fixed cell, 6 runs (48 atoms, 3×3×3 k-mesh): from 21 s (4 steps) to 75 s (spin-polarised, 4 steps) on 16 vCPUs (AMD EPYC), summing to 4.0 min.", "Its runs, timed or not, include those on the perfect crystal, but not any shared ones behind its elements' energies and its competing phases."]}}